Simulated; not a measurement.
{"formula": "NaFeTaSe3", "space_group": "P2_1/m", "property": "a calculation that gave no result", "of": {"calculation": "a fit to the energies of spin orders", "settings": {"transition": "Néel"}}, "method": {"name": "a fit to the energies of spin orders, for the crystal as relaxed in r²SCAN", "program": "The DFT code for the ground state"}, "notes": ["The remaining notes are on the crystal's structure and ground state.", "r²SCAN's large moments can open a gap in a chalcogenide or pnictide of Fe, Co or Ni that is really a metal, as FeSe is, though a real gap may also be over twice as wide.", "r²SCAN can choose the wrong magnetic order, or give one to a crystal that really has none.", "r²SCAN puts the magnetic metals Cr, Fe and Co too low in energy beside many of their compounds, so this crystal's energy above the hull may be too high."], "caution": "The crystal's structure or ground state is in some doubt; see the notes after the results.", "structure": {"cell": {"a": 7.794, "b": 3.609, "c": 9.541, "beta": 111.88}, "sites": [["Na", "2e", 0.2326, 0.25, 0.217], ["Fe", "2e", 0.4168, 0.25, 0.898], ["Ta", "2e", 0.7912, 0.25, 0.3158], ["Se", "2e", 0.4276, 0.25, 0.6489], ["Se", "2e", 0.7626, 0.25, 0.0386], ["Se", "2e", 0.9388, 0.25, 0.6257]], "relaxed_in": "r²SCAN", "starting_structure": "a guess, made by putting other elements into a known structure and scaling its cell"}, "ground_state": {"method": "r²SCAN", "program": "dft", "energy_above_hull_meV_per_atom": 10, "magnetic_order": "antiferromagnetic"}, "notes_on_the_results": {"notes": ["The calculation in r²SCAN gave no ordering temperature. The couplings were to be fitted to the energies of collinear orders. 15 runs were made, in cells of up to 24 atoms, of which 11 are left out, for moments that changed their sizes or directions. The k-meshes have 36 to 72 points. That leaves too few to fix the couplings, so there are no values. Spins that turn over or change size with their order don't follow a Heisenberg model.", "The remaining notes are on the crystal's structure and ground state.", "The ground state's band edges weren't searched for again with spin–orbit coupling, so its gap with that may be too wide."]}, "run_times": {"this_calculation": ["r²SCAN single point, 10 runs (24 atoms, 36 k-points, spin-polarised): 15 s to 2.2 min each on 16 vCPUs (Intel Xeon), summing to 5.8 min.", "r²SCAN single point, 5 runs (12 atoms, 72 k-points, spin-polarised): 40 to 58 s each on 4 vCPUs (Intel Xeon), summing to 4.2 min.", "Together these used 1.8 vCPU-hours."]}}